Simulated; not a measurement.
{"material": "amorphous SiO₂/largely crystalline HfO₂ with an oxide layer of 50% Dy and 50% Nb", "family": "dipole layers between amorphous silica and largely crystalline hafnia", "design": {"dopant": "Dy", "codopant": "Nb", "share": 50}, "added_cations_1e14_per_cm2": {"Dy": 3.63, "Nb": 3.63}, "method": "Learned potentials made this structure. NEP89 quenched the two films, and PET-MAD relaxed them, and then, with every mass set to 25 u, melted the middle of the stack at 5000 K, held it at 3200 K for 4.5 ps, cooled it to 1400 K in 9 ps and then to 100 K, and relaxed it. r²SCAN in our DFT code at 500 eV (PAW, Γ point, dipole correction) then relaxed it for up to 12 steps, towards 0.12 eV/Å. Atoms tagged 0 stayed where the potentials put them, and those tagged 2 moved as one body. The undoped stacks' and crystalline oxides' values were calculated beforehand in our DFT code, with the same PAW files. A threshold shift is the vacuum step of a blank, which is the same stack with a layer of HfO₂, less this stack's. The learned potential is poor for open 4f shells, so it melted Y in place of Dy, and only the DFT relaxation tells the two apart. There Dy is trivalent, with its 4f electrons held in the core, so their levels are left out of the gap.", "check_against_measurements": "This method missed its check: for six elements, differences between mean shifts were 0.32 V off, where 0.25 was allowed and predicting no change gives 0.44. That supports a large change's direction, and not its size. The other quantities are unchecked. Measured with Dy alone, in other stacks: about −0.25 V from a 1 nm cap, of which an unknown share reached the interface (Van Elshocht et al., Journal of Vacuum Science and Technology B 27, 209, 2009). No measured shift was compared for Nb.", "limits": "There is no silicon channel, gate metal or fixed charge, and the layer was put at the interface by hand. The potentials have no explicit long-range electrostatics. PET-MAD's energies favour large dipoles more than r²SCAN's do, so it probably exaggerates differences between layers. The slab's free faces can set its gap. The melt's height is fixed by an assumed volume for each oxide, which the added thickness mostly repeats.", "note": "This is one small glass. Its step scatters from glass to glass by 0.6 to 1.2 V, depending on the layer, so only the mean of many is a prediction. A state's shares are as our DFT code divides it among the atoms, and another division would give other shares.", "caution": "Some of these results are doubtful; see the notes after them.", "zero_of_the_shifts": "The blank only adds HfO₂ to HfO₂, which should shift nothing, yet its vacuum step lies 0.26 ± 0.05 V from that of the stack with no layer, for an unknown cause. So the zero of these shifts is unsure by about that much, and those from the blank were mostly more negative than the measured ones.", "threshold_shift_of_all_cells_V": {"mean": -0.308, "standard_error": 0.074, "cells": 126, "mean_from_the_stack_with_no_layer": -0.041}, "r2SCAN": {"vacuum_step_hafnia_less_silica_eV": -0.348, "slab_gap_eV": 2.639, "highest_filled_state_shares": {"O": 0.95, "Si": 0.0, "Hf": 0.04, "Nb": 0.0, "Dy": 0.0}, "lowest_empty_state_shares": {"O": 0.32, "Si": 0.04, "Hf": 0.0, "Nb": 0.65, "Dy": 0.0}, "threshold_shift_V": -1.201, "largest_force_left_eV_per_angstrom": 0.063, "dopants": {"Dy": {"effective_coordination_number": 5.28, "oxygen_bond_angstrom": 2.243, "share_of_its_oxygens_on_Si": 0.28, "share_of_its_oxygens_on_Hf": 0.72}, "Nb": {"effective_coordination_number": 4.37, "oxygen_bond_angstrom": 1.897, "share_of_its_oxygens_on_Si": 0.32, "share_of_its_oxygens_on_Hf": 0.58}}, "Si_O_Si_bridges": 41, "oxygens_on_one_Si": 14, "O_O_bonds": 0}, "structure_from_the_learned_potentials": {"cell_angstrom": [10.5, 10.5, 30.0], "elements": "O O Si O O O O O O O Si O O O Si Si O O Si Si O O Si Si O O Si O Si Si O Si Si Si Si Si O Si Si O Si O Si O O O O O Si O O O O O O Si O O O O O O O Si O O Si O O O O O Hf O O Hf O O O O O Hf Hf Hf O Hf O O O O Hf O O O Hf O O Hf Hf O O O O O O O Hf O O O Hf Hf Hf O O O O O O O O Hf O O O Hf Hf Hf O Hf O Hf O O Hf O O O O Hf Hf Hf O O O Nb O Dy O Nb Nb O Nb O O O O O Dy O O O Dy O O Dy O O", "tags": "010111010010110100001001011111000111000000000101000011110111110111111000211212212211112222212211112211211212211121122121221121121222211211221221111111111111111111111111", "positions_angstrom": [[8.918, 8.432, 8.588], [4.31, 2.035, 13.063], [9.775, 1.052, 7.354], [7.979, 9.905, 10.384], [0.051, 7.933, 14.786], [5.831, 0.581, 11.381], [4.837, 8.443, 8.186], [10.381, 2.9, 10.702], [6.283, 1.078, 8.802], [0.777, 1.049, 6.767], [8.199, 6.874, 12.573], [5.702, 6.305, 5.758], [0.264, 8.906, 10.265], [4.954, 6.83, 10.205], [7.134, 6.383, 6.63], [0.883, 6.761, 15.486], [3.78, 4.45, 5.503], [2.109, 9.531, 5.642], [1.842, 8.138, 6.483], [5.511, 2.351, 8.156], [7.689, 7.733, 13.818], [2.535, 3.349, 7.456], [4.111, 5.93, 6.153], [8.805, 3.263, 10.577], [6.579, 3.515, 7.933], [1.965, 8.966, 12.361], [0.49, 1.565, 10.082], [4.503, 4.811, 11.723], [1.563, 9.62, 10.915], [9.125, 8.75, 10.149], [4.159, 5.885, 7.777], [8.142, 3.76, 7.655], [2.794, 3.078, 9.025], [3.042, 2.711, 13.835], [2.89, 4.625, 11.538], [8.544, 4.246, 13.568], [8.94, 2.442, 7.055], [2.239, 0.499, 6.34], [9.228, 8.556, 6.997], [8.087, 7.658, 6.228], [5.133, 6.892, 8.62], [8.111, 5.044, 6.63], [3.501, 2.99, 6.192], [4.367, 2.756, 9.225], [4.866, 2.257, 6.682], [0.935, 0.567, 11.27], [2.849, 6.98, 5.834], [6.878, 6.108, 11.923], [3.508, 9.333, 8.515], [3.264, 0.193, 7.621], [6.653, 6.576, 8.172], [2.259, 8.384, 8.052], [8.843, 7.628, 11.289], [2.222, 6.13, 11.775], [2.349, 3.66, 12.676], [5.521, 0.975, 12.934], [0.204, 7.961, 6.54], [2.455, 4.29, 10.032], [7.904, 1.96, 10.486], [4.631, 7.191, 12.789], [5.056, 10.091, 13.719], [6.502, 8.424, 15.917], [8.663, 4.085, 9.166], [6.986, 0.693, 10.247], [2.985, 9.605, 10.068], [8.412, 3.772, 12.03], [5.327, 6.2, 11.642], [1.887, 1.824, 9.364], [3.512, 3.714, 15.077], [9.102, 10.183, 6.745], [2.8, 1.732, 5.409], [9.939, 0.973, 8.974], [10.342, 8.137, 24.164], [5.084, 10.463, 20.831], [9.898, 5.306, 18.649], [6.842, 2.89, 24.166], [2.323, 6.71, 14.569], [1.595, 4.183, 24.538], [3.342, 1.414, 22.777], [3.691, 9.077, 16.145], [10.34, 9.389, 22.58], [3.342, 2.888, 24.164], [8.331, 1.449, 19.107], [2.222, 8.779, 17.602], [5.157, 7.915, 20.692], [9.775, 4.256, 16.869], [8.592, 1.744, 24.591], [3.342, 6.665, 22.779], [6.843, 6.664, 22.778], [8.59, 9.433, 24.538], [8.592, 5.552, 23.066], [6.71, 7.765, 18.707], [10.343, 6.667, 22.775], [1.591, 1.742, 24.589], [10.374, 9.596, 20.42], [6.469, 2.517, 19.478], [8.848, 2.996, 20.281], [10.374, 4.437, 20.458], [3.342, 8.138, 24.166], [5.092, 1.742, 24.59], [1.648, 0.063, 20.98], [3.774, 2.232, 20.191], [10.341, 1.416, 22.778], [7.103, 4.333, 14.297], [8.479, 2.565, 17.325], [5.093, 6.992, 24.59], [5.08, 6.429, 19.059], [6.841, 9.388, 22.582], [10.341, 4.139, 22.584], [8.812, 8.103, 20.154], [6.854, 9.123, 20.381], [7.432, 2.146, 15.497], [6.843, 8.137, 24.165], [1.602, 5.435, 20.983], [8.77, 0.521, 15.441], [5.088, 4.183, 24.539], [8.588, 4.184, 24.54], [3.75, 4.738, 18.668], [6.842, 1.415, 22.779], [5.084, 5.129, 20.844], [8.594, 6.992, 24.591], [5.092, 0.302, 23.065], [6.944, 5.366, 18.933], [1.309, 3.152, 19.942], [3.342, 4.138, 22.58], [3.13, 4.053, 20.452], [7.038, 4.163, 20.474], [1.591, 0.302, 23.063], [3.597, 7.745, 18.8], [5.092, 5.552, 23.066], [5.091, 9.432, 24.539], [8.59, 0.303, 23.065], [6.842, 4.137, 22.582], [9.154, 8.143, 17.515], [5.005, 1.188, 19.041], [1.59, 9.433, 24.536], [8.459, 0.093, 20.934], [8.594, 5.443, 20.996], [3.342, 9.387, 22.581], [10.342, 2.888, 24.166], [3.421, 9.098, 20.427], [1.591, 5.553, 23.066], [1.591, 6.992, 24.59], [3.826, 2.269, 17.614], [4.948, 5.862, 16.873], [2.77, 7.408, 12.973], [6.003, 3.43, 16.45], [6.603, 6.108, 15.496], [1.423, 7.154, 16.932], [8.46, 6.881, 18.595], [4.31, 3.936, 16.812], [0.697, 2.839, 17.113], [5.277, 9.748, 15.584], [6.802, 1.535, 13.706], [1.348, 8.608, 19.486], [8.292, 5.822, 16.706], [10.147, 0.564, 19.051], [9.163, 5.736, 13.259], [0.364, 1.343, 15.592], [6.823, 0.02, 18.887], [5.946, 0.781, 16.372], [3.434, 10.316, 18.782], [8.74, 8.846, 15.472], [0.341, 5.264, 15.544], [1.289, 10.44, 16.969], [1.747, 1.442, 18.683], [2.0, 1.632, 14.314], [9.252, 3.228, 14.706]]}, "structure_after_r2SCAN": {"cell_angstrom": [10.5, 10.5, 30.0], "elements": "O O Si O O O O O O O Si O O O Si Si O O Si Si O O Si Si O O Si O Si Si O Si Si Si Si Si O Si Si O Si O Si O O O O O Si O O O O O O Si O O O O O O O Si O O Si O O O O O Hf O O Hf O O O O O Hf Hf Hf O Hf O O O O Hf O O O Hf O O Hf Hf O O O O O O O Hf O O O Hf Hf Hf O O O O O O O O Hf O O O Hf Hf Hf O Hf O Hf O O Hf O O O O Hf Hf Hf O O O Nb O Dy O Nb Nb O Nb O O O O O Dy O O O Dy O O Dy O O", "tags": "010111010010110100001001011111000111000000000101000011110111110111111000211212212211112222212211112211211212211121122121221121121222211211221221111111111111111111111111", "positions_angstrom": [[8.918, 8.432, 8.588], [4.11, 2.134, 12.956], [9.775, 1.052, 7.354], [7.969, 9.964, 10.362], [-0.168, 8.191, 14.63], [5.759, 0.657, 11.342], [4.837, 8.443, 8.186], [10.36, 2.918, 10.707], [6.283, 1.078, 8.802], [0.777, 1.049, 6.767], [8.128, 7.002, 12.524], [5.702, 6.305, 5.758], [0.272, 8.966, 10.224], [4.906, 6.862, 10.2], [7.134, 6.383, 6.63], [0.662, 7.061, 15.387], [3.78, 4.45, 5.503], [2.109, 9.531, 5.642], [1.842, 8.138, 6.483], [5.511, 2.351, 8.156], [7.516, 7.861, 13.718], [2.535, 3.349, 7.456], [4.111, 5.93, 6.153], [8.791, 3.299, 10.59], [6.579, 3.515, 7.933], [1.987, 9.03, 12.336], [0.474, 1.59, 10.087], [4.487, 4.821, 11.673], [1.566, 9.668, 10.894], [9.129, 8.821, 10.13], [4.159, 5.885, 7.777], [8.142, 3.76, 7.655], [2.794, 3.078, 9.025], [2.879, 2.87, 13.754], [2.866, 4.721, 11.462], [8.457, 4.424, 13.519], [8.94, 2.442, 7.055], [2.239, 0.499, 6.34], [9.228, 8.556, 6.997], [8.087, 7.658, 6.228], [5.133, 6.892, 8.62], [8.111, 5.044, 6.63], [3.501, 2.99, 6.192], [4.367, 2.756, 9.225], [4.866, 2.257, 6.682], [0.924, 0.601, 11.276], [2.849, 6.98, 5.834], [6.879, 6.183, 11.795], [3.508, 9.333, 8.515], [3.264, 0.193, 7.621], [6.653, 6.576, 8.172], [2.259, 8.384, 8.052], [8.853, 7.734, 11.283], [2.287, 6.259, 11.697], [2.209, 3.79, 12.561], [5.369, 1.127, 12.86], [0.204, 7.961, 6.54], [2.454, 4.348, 9.956], [7.875, 2.005, 10.524], [4.655, 7.144, 12.85], [4.913, 10.245, 13.649], [6.3, 8.678, 15.795], [8.663, 4.085, 9.166], [6.962, 0.74, 10.262], [2.988, 9.635, 10.052], [8.399, 3.889, 12.001], [5.31, 6.216, 11.63], [1.876, 1.842, 9.373], [3.381, 3.946, 14.91], [9.102, 10.183, 6.745], [2.8, 1.732, 5.409], [9.939, 0.973, 8.974], [10.084, 8.613, 24.034], [4.833, 10.909, 20.726], [9.663, 5.717, 18.53], [6.583, 3.366, 24.036], [2.131, 6.881, 14.512], [1.336, 4.659, 24.408], [3.083, 1.89, 22.647], [3.47, 9.352, 16.055], [10.082, 9.865, 22.45], [3.083, 3.364, 24.034], [8.08, 1.864, 19.04], [1.98, 9.15, 17.52], [4.921, 8.36, 20.575], [9.523, 4.598, 16.808], [8.334, 2.22, 24.461], [3.083, 7.141, 22.649], [6.584, 7.14, 22.648], [8.332, 9.909, 24.408], [8.334, 6.028, 22.936], [6.459, 8.172, 18.593], [10.084, 7.143, 22.645], [1.332, 2.218, 24.459], [10.127, 10.03, 20.302], [6.209, 2.931, 19.414], [8.596, 3.455, 20.157], [10.135, 4.89, 20.347], [3.084, 8.614, 24.036], [4.833, 2.218, 24.46], [1.382, 0.542, 20.835], [3.469, 2.655, 20.061], [10.083, 1.892, 22.648], [6.989, 4.53, 14.183], [8.219, 2.901, 17.223], [4.834, 7.468, 24.46], [4.829, 6.829, 18.914], [6.582, 9.864, 22.452], [10.082, 4.615, 22.454], [8.553, 8.558, 20.018], [6.601, 9.552, 20.264], [7.203, 2.417, 15.413], [6.585, 8.613, 24.035], [1.351, 5.899, 20.852], [8.537, 0.791, 15.379], [4.829, 4.659, 24.409], [8.33, 4.66, 24.41], [3.521, 5.117, 18.531], [6.584, 1.891, 22.648], [4.83, 5.58, 20.703], [8.336, 7.468, 24.461], [4.833, 0.778, 22.935], [6.699, 5.754, 18.78], [1.05, 3.607, 19.831], [3.083, 4.614, 22.45], [2.87, 4.493, 20.326], [6.791, 4.599, 20.358], [1.332, 0.779, 22.933], [3.335, 8.116, 18.719], [4.833, 6.029, 22.936], [4.832, 9.908, 24.409], [8.332, 0.779, 22.935], [6.583, 4.613, 22.452], [8.931, 8.475, 17.39], [4.749, 1.608, 18.958], [1.331, 9.909, 24.406], [8.203, 0.548, 20.811], [8.332, 5.92, 20.842], [3.083, 9.863, 22.451], [10.083, 3.364, 24.036], [3.182, 9.509, 20.327], [1.332, 6.029, 22.936], [1.332, 7.468, 24.46], [3.609, 2.645, 17.494], [4.705, 6.22, 16.723], [2.79, 7.493, 12.966], [5.79, 3.82, 16.322], [6.39, 6.334, 15.348], [1.187, 7.537, 16.81], [8.198, 7.262, 18.505], [4.084, 4.295, 16.681], [0.438, 3.193, 17.081], [5.073, 10.009, 15.53], [6.624, 1.766, 13.606], [1.107, 9.018, 19.411], [8.05, 6.165, 16.589], [9.894, 0.982, 18.936], [9.101, 5.892, 13.213], [0.12, 1.682, 15.564], [6.568, 0.44, 18.77], [5.706, 1.106, 16.236], [3.219, 10.696, 18.671], [8.522, 9.111, 15.342], [0.128, 5.566, 15.5], [1.066, 10.812, 16.93], [1.513, 1.836, 18.65], [1.81, 1.854, 14.299], [9.128, 3.454, 14.68]]}, "notes_on_the_results": {"known_limit": "Where our DFT code holds a lanthanide's 4f shell in the core, it uses pslibrary's PAW files with an added f projector. That projector was set by agreement with VASP, so a repeat in VASP isn't wholly independent. "}, "run_times": ["melt and quench of 2 cells with the learned potential PET-MAD, 64 runs (168 atoms): 1,987 to 5,715 s each on 4 vCPUs (AMD EPYC, Intel Xeon).", "r²SCAN relaxation in our DFT code, 127 runs (168 atoms): 121 to 622 s each on 16 vCPUs (AMD EPYC, Intel Xeon).", "HSE06 single point in our DFT code, 4 runs (168 atoms): 424 to 1,151 s each on 16 vCPUs (AMD EPYC, Intel Xeon)."]}